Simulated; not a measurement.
{"formula": "LaPt2Si2", "space_group": "P2_1/c", "property": "orbital make-up of the electronic states", "method": {"name": "r²SCAN, with Löwdin's projections of the states", "program": "our DFT code", "known_error": "In our tests on 61 crystals, our DFT code and VASP agreed within 0.05 eV on a centre and 1 point on a share nine times in ten, but another choice of orbitals often changes a share by 10 to 60% of itself, and typically moves a centre by 0.1 eV, or by 0.3 for an early metal's d and 0.7 for a metal's p."}, "notes": ["Our DFT code projects the states on free atoms' orbitals, made orthogonal by Löwdin's method, and our own script averages over energy, so counts and shares are approximate.", "A shell's centre is the mean energy of the middle 80% of its filled states, over all its element's atoms, and its marks are the means around their 10% and 90% points. Its count includes its share of the bonds, so a formally empty shell has one too.", "Energies are from the Fermi level, and states are counted down to −12 eV, or −17 for La 5d and Si 3p. A shell may have gaps between its marks, so its centre is a mean and needn't be a level. Weight in a distant band can pull a mark far out, and the centre too.", "Densities of states are of both spins, and are converged to about 5%, except beside narrow peaks and in dips. Those at the Fermi level are averaged over about 0.1 eV, so beside a steep edge they take in its tail.", "The rest of the states lies in shells that aren't named, such as most elements' outer s, or in no orbital, as between the atoms. Most metals' empty p shells aren't projected on, so their neighbours' counts and shares take in part of that weight.", "The d shell of La is wide enough to take in part of the neighbours' states, so its weight in the filled states and at the Fermi level can be too high.", "The f shell of La is empty in the free atom, so its count is mixed in from other states, and its weight in the filled states and at the Fermi level depends much on the projection.", "These states are calculated without spin–orbit coupling, which would split Pt 5d."], "values": {"filled_shells": {"La 5d": {"electrons_per_atom": 2.3, "centre_eV": -3.01, "lower_mark_eV": -8.3, "upper_mark_eV": -0.4}, "La 4f": {"electrons_per_atom": 0.2, "centre_eV": -2.37, "lower_mark_eV": -6.0, "upper_mark_eV": -0.3}, "Pt 5d": {"electrons_per_atom": 8.9, "centre_eV": -4.22, "lower_mark_eV": -6.2, "upper_mark_eV": -2.1}, "Si 3p": {"electrons_per_atom": 2.8, "centre_eV": -3.9, "lower_mark_eV": -7.3, "upper_mark_eV": -0.7}}, "states_at_the_fermi_level_per_eV_per_atom": 0.37, "mean_states_per_eV_per_atom_in_ranges_from_the_fermi_level": {"−1.5 to 0 eV": 0.51, "−0.3 to 0 eV": 0.41, "0 to 0.3 eV": 0.4, "0 to 1.5 eV": 0.33}, "shares_at_the_fermi_level_percent": {"Si 3p": 32, "La 5d": 32, "Pt 5d": 21, "La 4f": 4, "the rest": 11}, "states_at_the_fermi_level_per_eV_per_atom_of_its_element": {"La 5d": 0.59, "La 4f": 0.072, "Pt 5d": 0.2, "Si 3p": 0.3}}, "structure": {"cell": {"a": 9.759, "b": 4.342, "c": 8.669, "beta": 90.54}, "sites": [["La", "4e", 0.2434, 0.2436, 0.1266], ["Pt", "4e", 0.1202, 0.7414, 0.3769], ["Pt", "4e", 0.4996, 0.7002, 0.1357], ["Si", "4e", -0.0001, 0.2396, 0.3742], ["Si", "4e", 0.377, 0.7157, 0.3839]], "relaxed_in": "r²SCAN", "starting_structure": "a calculated one from the Open Quantum Materials Database"}, "ground_state": {"method": "r²SCAN", "program": "our DFT code", "energy_above_hull_meV_per_atom": 0, "magnetic_order": "none"}, "notes_on_the_results": {"notes": ["Within 1.5 eV of the Fermi level the density of states, per eV and atom and averaged over about 0.1 eV, is highest (0.69) at −0.95 eV. It stays above half of that from −2.23 to +0.42 eV, which reaches beyond those 1.5 eV. Within 1.5 eV of the Fermi level it is lowest (0.22) at +1.45 eV."]}, "run_times": {"this_property": ["Our DFT code, r²SCAN single point with density of states (20 atoms, 128 k-points, 840-point k-mesh for the density of states): 1.9 min on 16 vCPUs (Intel Xeon)."]}}